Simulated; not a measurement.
{"formula": "WOCl4", "space_group": "I4", "property": "the optical frequencies, with the atoms that move in each", "method": {"name": "lattice dynamics at Γ, starting from the crystal as relaxed in LAK", "program": "VASP 6.6.1", "run_in": "LAK", "as_run": ["VASP calculated the vibrations at Γ from displacements in LAK, for the relaxed crystal."], "in_general": "The harmonic frequencies at the zone centre of the primitive cell are calculated in the ground state's own method and magnetic order, for a metal or an insulator. They leave out the longitudinal shift, anharmonicity and the rest of the zone, so they can't show that a crystal is stable. Against 15 or more crystals' measurements, r²SCAN's and HSE06's highest frequency was typically 2 or 3% off, more if soft. Our DFT code gives the force constants, or VASP the forces on displaced atoms, from which our own scripts take them. The scripts impose the crystal's symmetry and the acoustic sum rule, and find the modes."}, "notes": ["VASP calculated the vibrations at Γ from displacements in LAK, for the relaxed crystal."], "values": {"lowest_optical_vibration_at_Γ_in_cm⁻¹": 79, "highest_vibration_at_Γ_without_the_longitudinal_shift_in_cm⁻¹": 880}, "structure": {"cell": {"a": 8.457, "c": 3.995}, "sites": [["W", "2a", 0, 0, 0], ["O", "2a", 0, 0, 0.4299], ["Cl", "8c", 0.0692, 0.7397, 0.9154]], "relaxed_in": "LAK", "starting_structure": "a measured one from the Crystallography Open Database"}, "notes_on_the_results": {"notes": ["Optical vibrations at Γ in cm⁻¹, each with the element that has the largest share of its kinetic energy: 79 (100% Cl), 110 (100% Cl), 125 (×2, 93% Cl), 145 (×2, 84% Cl), 170 (60% Cl), 220 (100% Cl), 319 (100% Cl), 326 (×2, 74% O), 355 (×2, 75% Cl), 395 (98% Cl), 880 (93% O). In a polar crystal these are the transverse frequencies.", "Each element's frequency in cm⁻¹, if one of its atoms moved in every primitive cell, all in step, with the other atoms held, as a root mean square over sites and directions: W 211, O 555 and Cl 225. That leaves out the forces between an atom and its own copies, the nearest 4.0 Å away, so an atom that moved alone could be far faster. The root mean square of all the frequencies at Γ, with the three acoustic ones as zero, is 304 cm⁻¹."]}, "run_times": {"this_calculation": ["VASP, LAK forces in one displaced cell for Γ phonons, 14 runs (6 atoms, 160 k-points): 54 s to 2.6 min each on 16 vCPUs, summing to 23 min."]}}